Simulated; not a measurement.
{"formula": "SrMg3Pd", "space_group": "Pm-3m", "property": "optical response and colour of a metal", "method": {"name": "r²SCAN", "program": "dft", "known_error": "In our tests on 21 metals, its reflectance near 633 nm missed the measured one by 4 percentage points in the median, but by 19 to 28 in copper, TiN and AuAl₂, and in an earlier test by 38 in VN."}, "notes": ["The spectrum is that of independent particles, without local fields or spin–orbit coupling. The free electrons' damping isn't calculated, but taken as 0.1 eV. The transitions between bands are smeared by 0.1 eV, and their lifetimes, which would smooth peaks and dips, are left out.", "A reflectance is a flat surface's at normal incidence, and the colour is that of its mirror reflection in daylight. They and ε are means over polarisations. The film is free-standing and has that mean ε, and the sunlight is AM1.5G. The sphere is far smaller than the wavelength, and a value for a range is a mean over photon energy.", "These are the figures of the magnetic order that is given, and can change much with that order. The plasma energy and colour can be far off if the moments are false.", "The lowest plasmon is taken as the first energy at which ε₁ rises through zero with an ε₂ under 2, or under 5 if that zero is sharp. The strongest peak of energy loss can lie far higher. Over 8 eV ε₁ often grazes zero, so the plasmon can be many eV wide, and another zero could have counted. Its energy hasn't been tested against measurement."], "caution": "The crystal's structure or ground state is in some doubt; see the notes after the results.", "structure": {"cell": {"a": 5.108}, "sites": [["Sr", "1a", 0, 0, 0], ["Mg", "3c", 0, 0.5, 0.5], ["Pd", "1b", 0.5, 0.5, 0.5]], "relaxed_in": "r²SCAN", "starting_structure": "a calculated one from the Alexandria database"}, "values": {"unscreened_plasma_energy_of_free_electrons_eV": 4.43, "lowest_plasmon_eV": 9.75, "interband_onset_eV": null, "reflectance_percent": {"450 nm": 52, "550 nm": 53, "633 nm": 50, "650 nm": 50}, "permittivity_at_633_nm": {"ε1": -1.6, "ε2": 14}, "interband_ε2": {"0.5 eV": 19, "0.75 eV": 7.1, "1 eV": 17, "1.25 eV": 13, "1.5 eV": 11, "2 eV": 14, "3 eV": 8.0, "5 eV": 2.4}, "plasmonic_quality_−ε1/ε2_at_633_nm": 0.12, "colour_CIELAB": {"L*": 77, "a*": -1, "b*": 0, "C*": 1}, "sunlight_absorbed_by_an_opaque_piece_percent": 42, "daylight_through_a_10_nm_film_percent": 33, "absorption_of_a_small_sphere_in_water_um2_per_um3": {"400 to 700 nm": 25, "700 to 1350 nm": 10}, "mean_interband_ε2_from_800_to_2500_nm": 12}, "ground_state": {"method": "r²SCAN", "program": "dft", "energy_above_hull_meV_per_atom": 73, "magnetic_order": "ferromagnetic"}, "notes_on_the_results": {"notes": ["With the transitions between bands, the lowest plasmon lies at 9.75 eV, where the mean ε₁ rises through zero and ε₂, with the free electrons' part, is 0.42.", "Up to 8 eV, the mean ε₂ of the transitions between bands has local peaks of 17 at 1.0 eV and 14 at 2.0 eV. It is already over 1 at 0.3 eV, the lowest energy that is looked at, so no onset is given. A clear window, in which it stays under 1 just above the plasmon, is looked for only where the plasmon lies under 5 eV.", "The absorption of a small sphere of it in water has no strong, clear peak between 0.5 and 5 eV, but rises to 194 μm² per μm³ by 5 eV. The sphere's plasmon needs ε₁ near −3.5 and a small ε₂.", "The remaining notes are on the crystal's structure and ground state.", "DFT often gives a metal weak moments that the real one lacks, so this one's may not be real."]}, "run_times": {"this_property": ["r²SCAN single point with independent-particle optics (5 atoms, 686 k-points, 80 bands, k·p interpolation between the k-points, spin-polarised): 83 s on 4 vCPUs (Intel Xeon)."]}}